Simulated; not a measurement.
{"material": "amorphous Nb₀.₈La₀.₂O₂.₃ on GaN", "family": "amorphous insulators on GaN and silicon carbide", "design": {"channel": "GaN", "host": "Nb", "guest": "La", "share": 0.2, "nitrogen": 0}, "what": "one cell of amorphous Nb₀.₈La₀.₂O₂.₃", "formula": "La6Nb24O69", "method": "Quenched from the melt with the learned potential PET-MAD, which also gave the vibrations, and relaxed with its cell in r²SCAN (our DFT code). The gap with vibrations is from one snapshot, so its difference from the gap at rest is noisy. A gap is at Γ. It passes over one filled level for every 20 anions, and up to as many empty ones that are spread over fewer than ten atoms. The number of empty levels that are passed over is 0 in r²SCAN, 0 in HSE06, and in dielectric-dependent PBE0 0 at rest and 1 in the snapshot. So those four gaps may not all end on the same level. With no empty level passed over in each, and the same filled ones, the gaps would be 3.44, 4.44, 5.07 and 4.72 eV. Our DFT code is version 0.2.0, and VASP is version 6.6.1, in our patched build r10. PET-MAD gives forces in two ways, as the gradient of its energy and by a quicker direct prediction, which needn't agree with it. This cell was quenched with the gradient, and the glasses in the method's own check against measurements with the direct forces. The optical permittivity is from r²SCAN in VASP.", "check_against_measurements": {"summary": "Barriers for holes were compared with 18 photoemission values from three groups, mostly of simple oxides on GaN. A change of insulator within one group's values was 0.63 eV off, against 1.03 eV for predicting no change, but among the metal oxides alone it was hardly better than predicting no change. Barriers for electrons failed the same check (1.6 eV off, no better than no change), and oxynitrides, the interface's own dipole and the other properties are unchecked.", "properties": {"barrier for holes": {"bar": "missed, with an error in a change of 0.63 eV, where 0.5 was allowed and predicting no change gives 1.03", "least_change_taken_as_resolved": "0.65 eV"}}, "failed": {"barrier for electrons": "an error in a change of 1.63 eV, against a bar of 0.50 and 1.60 for predicting no change"}}, "known_limit": "Against 12 measured cases on GaN and SiC, ten of this method's conduction edges were within about 0.8 eV, as often high as low. MgO's was about 3 eV too low, and that of an oxide of Al and Ti 1.5 eV too high. So a change in the barrier for electrons between insulators was no better than predicting none.", "caveats": ["By our own rule, a cell is partly crystallised if its cations' strongest Bragg peak is over half a perfect crystal's. Glassy ones have 0.15 to 0.4 of it, and some lie between.", "The hybrid's gaps of these glasses can miss those of real films by about 2 eV either way. Silica's is 9.9 eV against a measured 8.9 (Afanas'ev and Stesmans, 2000), and MgO's barriers on GaN are 2.3 eV for holes and 0.1 for electrons, against a measured 1.2 and 2.8 (Supardan and colleagues, 2019)."], "quench_ps": 13.8, "partly_crystallised": false, "density_g_cm3": 4.499, "optical_permittivity_zz": 4.241, "gap_ev": {"r2scan": 3.443, "hse06": 4.439, "dielectric_dependent_pbe0": 5.075, "dielectric_dependent_pbe0_with_vibrations": 4.945}, "cations": {"La": {"anions_around": 6.833, "median_bond_angstrom": 2.477}, "Nb": {"anions_around": 5.5, "median_bond_angstrom": 1.958}}, "largest_force_left_ev_angstrom": 0.044, "structure_from_learned_potential": {"lattice_angstrom": [[11.503, 0.0, 0.0], [0.0, 11.503, 0.0], [0.0, 0.0, 11.503]], "sites_fractional": [["O", 0.132, 0.9099, 0.9068], ["O", 0.4626, 0.5822, 0.38], ["O", 0.5593, 0.012, 0.5266], ["La", 0.9094, 0.862, 0.5493], ["La", 0.7456, 0.8012, 0.8515], ["O", 0.7617, 0.5411, 0.6754], ["Nb", 0.2364, 0.7629, 0.5618], ["Nb", 0.6483, 0.0381, 0.6888], ["O", 0.1876, 0.3894, 0.8604], ["O", 0.8099, 0.2466, 0.828], ["Nb", 0.5881, 0.5439, 0.7169], ["O", 0.7093, 0.8547, 0.6301], ["O", 0.0087, 0.4029, 0.0545], ["Nb", 0.7749, 0.9169, 0.2447], ["O", 0.6142, 0.6416, 0.8479], ["O", 0.29, 0.3924, 0.47], ["O", 0.902, 0.7625, 0.7329], ["O", 0.06, 0.2249, 0.2063], ["O", 0.2589, 0.0003, 0.1266], ["O", 0.2395, 0.8424, 0.4156], ["Nb", 0.5581, 0.825, 0.5614], ["Nb", 0.0858, 0.0573, 0.8085], ["O", 0.3969, 0.7825, 0.9013], ["O", 0.7263, 0.0083, 0.8322], ["O", 0.5717, 0.1671, 0.7219], ["O", 0.3316, 0.2666, 0.6773], ["O", 0.5479, 0.6742, 0.6192], ["O", 0.6253, 0.0101, 0.2607], ["Nb", 0.9297, 0.3269, 0.1756], ["O", 0.9384, 0.8064, 0.9446], ["Nb", 0.7995, 0.1377, 0.941], ["O", 0.4462, 0.4949, 0.7855], ["La", 0.4244, 0.5905, 0.9644], ["O", 0.9398, 0.446, 0.8232], ["La", 0.0929, 0.535, 0.472], ["Nb", 0.2922, 0.9062, 0.2727], ["Nb", 0.8286, 0.1904, 0.4858], ["O", 0.5337, 0.3969, 0.2837], ["O", 0.7377, 0.9922, 0.0572], ["Nb", 0.5907, 0.0575, 0.098], ["O", 0.842, 0.3194, 0.5904], ["O", 0.9953, 0.6266, 0.1295], ["Nb", 0.5275, 0.1063, 0.3869], ["Nb", 0.0419, 0.7872, 0.8193], ["Nb", 0.0503, 0.1246, 0.3419], ["Nb", 0.5929, 0.3362, 0.149], ["O", 0.8698, 0.7888, 0.1893], ["O", 0.7862, 0.079, 0.6096], ["O", 0.325, 0.0255, 0.8232], ["O", 0.9503, 0.0681, 0.4677], ["O", 0.5323, 0.1859, 0.2015], ["O", 0.5249, 0.4059, 0.0217], ["O", 0.0449, 0.9312, 0.706], ["O", 0.2741, 0.6162, 0.5388], ["O", 0.3904, 0.849, 0.6008], ["O", 0.2155, 0.5554, 0.0289], ["Nb", 0.1509, 0.6332, 0.1581], ["La", 0.4621, 0.2959, 0.8315], ["O", 0.9443, 0.0597, 0.8885], ["O", 0.1578, 0.1307, 0.9456], ["Nb", 0.5541, 0.6967, 0.258], ["O", 0.3767, 0.2107, 0.0037], ["O", 0.7103, 0.6136, 0.2791], ["O", 0.39, 0.0236, 0.3366], ["O", 0.0997, 0.3903, 0.6079], ["O", 0.5361, 0.4434, 0.5676], ["O", 0.492, 0.6084, 0.1443], ["O", 0.1164, 0.1624, 0.691], ["O", 0.0914, 0.632, 0.8464], ["O", 0.181, 0.563, 0.2944], ["O", 0.8768, 0.2019, 0.0645], ["O", 0.229, 0.7958, 0.7317], ["O", 0.5363, 0.908, 0.7459], ["O", 0.4036, 0.8025, 0.2371], ["O", 0.7816, 0.8857, 0.3964], ["O", 0.077, 0.7311, 0.5616], ["O", 0.5592, 0.7942, 0.4089], ["Nb", 0.8119, 0.3973, 0.7335], ["Nb", 0.4497, 0.434, 0.4347], ["O", 0.1619, 0.1852, 0.4427], ["O", 0.6893, 0.1798, 0.4141], ["O", 0.8986, 0.022, 0.2303], ["O", 0.9102, 0.2506, 0.3529], ["Nb", 0.0819, 0.4773, 0.9165], ["O", 0.4707, 0.9919, 0.0202], ["Nb", 0.3057, 0.0749, 0.99], ["Nb", 0.3736, 0.8754, 0.7794], ["O", 0.1175, 0.9895, 0.29], ["La", 0.0318, 0.9318, 0.0929], ["O", 0.6396, 0.1905, 0.0038], ["O", 0.1752, 0.7937, 0.1687], ["O", 0.9278, 0.4686, 0.2712], ["O", 0.6522, 0.3931, 0.7845], ["Nb", 0.8703, 0.6296, 0.2618], ["O", 0.4647, 0.2394, 0.433], ["O", 0.7541, 0.3556, 0.1628], ["O", 0.6402, 0.8055, 0.1772], ["Nb", 0.2085, 0.2781, 0.582], ["O", 0.9293, 0.67, 0.4005]]}, "structure_after_r2scan": {"lattice_angstrom": [[11.407, -0.429, -0.248], [-0.429, 11.815, 0.242], [-0.248, 0.242, 11.437]], "sites_fractional": [["O", 0.147, 0.9296, 0.9155], ["O", 0.468, 0.5744, 0.3753], ["O", 0.5632, 0.0033, 0.5228], ["La", 0.9106, 0.8774, 0.5447], ["La", 0.7464, 0.799, 0.8416], ["O", 0.781, 0.5267, 0.6689], ["Nb", 0.219, 0.7507, 0.5616], ["Nb", 0.6556, 0.035, 0.6896], ["O", 0.206, 0.4355, 0.8832], ["O", 0.817, 0.2342, 0.8196], ["Nb", 0.6079, 0.5332, 0.7239], ["O", 0.7215, 0.8643, 0.6272], ["O", 0.0134, 0.4293, 0.0747], ["Nb", 0.7627, 0.928, 0.2364], ["O", 0.653, 0.6194, 0.8524], ["O", 0.3125, 0.3825, 0.473], ["O", 0.9096, 0.7637, 0.7315], ["O", 0.0586, 0.239, 0.2046], ["O", 0.2527, 0.9885, 0.1213], ["O", 0.2354, 0.8446, 0.4218], ["Nb", 0.5666, 0.8146, 0.56], ["Nb", 0.0819, 0.0776, 0.8123], ["O", 0.4088, 0.7378, 0.8823], ["O", 0.7399, 0.0068, 0.8332], ["O", 0.5728, 0.1514, 0.7174], ["O", 0.3203, 0.2598, 0.688], ["O", 0.5766, 0.6689, 0.6278], ["O", 0.6172, 0.0174, 0.2505], ["Nb", 0.9254, 0.3428, 0.188], ["O", 0.9392, 0.823, 0.9415], ["Nb", 0.8029, 0.1409, 0.9516], ["O", 0.4627, 0.4777, 0.7811], ["La", 0.3906, 0.5495, 0.9572], ["O", 0.9529, 0.4403, 0.8272], ["La", 0.0286, 0.5371, 0.4808], ["Nb", 0.2882, 0.9023, 0.2766], ["Nb", 0.8408, 0.195, 0.4855], ["O", 0.5403, 0.4008, 0.2804], ["O", 0.7232, 0.0093, 0.06], ["Nb", 0.569, 0.0677, 0.088], ["O", 0.8513, 0.3253, 0.5839], ["O", 0.9723, 0.6443, 0.1266], ["Nb", 0.5343, 0.1044, 0.3858], ["Nb", 0.0442, 0.8032, 0.8241], ["Nb", 0.0508, 0.1291, 0.3299], ["Nb", 0.5903, 0.3396, 0.1513], ["O", 0.8555, 0.8038, 0.1898], ["O", 0.7932, 0.0898, 0.6115], ["O", 0.3583, 0.9864, 0.821], ["O", 0.9478, 0.0761, 0.459], ["O", 0.5352, 0.1908, 0.2013], ["O", 0.5087, 0.3937, 0.0203], ["O", 0.0401, 0.9479, 0.7164], ["O", 0.2322, 0.6051, 0.5463], ["O", 0.3959, 0.8104, 0.6009], ["O", 0.2055, 0.5755, 0.0549], ["Nb", 0.1277, 0.6399, 0.1741], ["La", 0.4747, 0.2748, 0.8295], ["O", 0.9626, 0.0771, 0.9231], ["O", 0.2159, 0.142, 0.8998], ["Nb", 0.5337, 0.6954, 0.2508], ["O", 0.4221, 0.1529, 0.0031], ["O", 0.6868, 0.6102, 0.2489], ["O", 0.3921, 0.0243, 0.3298], ["O", 0.1045, 0.3932, 0.5941], ["O", 0.5585, 0.4402, 0.5661], ["O", 0.4633, 0.6226, 0.129], ["O", 0.0878, 0.1782, 0.6883], ["O", 0.0838, 0.6508, 0.8688], ["O", 0.1418, 0.5724, 0.3172], ["O", 0.8725, 0.2277, 0.0672], ["O", 0.2179, 0.7985, 0.7282], ["O", 0.5518, 0.8921, 0.742], ["O", 0.3919, 0.7989, 0.2503], ["O", 0.7753, 0.9047, 0.3909], ["O", 0.056, 0.7373, 0.552], ["O", 0.5657, 0.7827, 0.4104], ["Nb", 0.8212, 0.3864, 0.7317], ["Nb", 0.4671, 0.4262, 0.4336], ["O", 0.1599, 0.19, 0.4442], ["O", 0.7027, 0.1767, 0.4039], ["O", 0.9043, 0.0308, 0.2234], ["O", 0.9225, 0.2713, 0.3545], ["Nb", 0.0809, 0.4968, 0.9298], ["O", 0.4648, 0.9527, 0.0361], ["Nb", 0.3124, 0.0296, 0.9752], ["Nb", 0.3864, 0.8445, 0.7707], ["O", 0.1265, 0.0046, 0.2923], ["La", 0.0263, 0.9325, 0.1017], ["O", 0.642, 0.1908, 0.9849], ["O", 0.1572, 0.7965, 0.1899], ["O", 0.9101, 0.4841, 0.2777], ["O", 0.6648, 0.3812, 0.7879], ["Nb", 0.8466, 0.6389, 0.2522], ["O", 0.4829, 0.2329, 0.4329], ["O", 0.7539, 0.3615, 0.1588], ["O", 0.6296, 0.8116, 0.1842], ["Nb", 0.2074, 0.2859, 0.5759], ["O", 0.8897, 0.6763, 0.3991]]}, "run_times": ["r²SCAN and HSE06 on the channel's crystal in our DFT code (4 atoms): 11 s on 16 vCPUs (Intel Xeon).", "melt and quench of the insulator on the channel with PET-MAD, 10 runs (276 atoms): 1,165 to 1,788 s each on 16 vCPUs (AMD EPYC).", "r²SCAN relaxation of the stack in our DFT code, 10 runs (366 atoms): 422 to 1,496 s each on 16 vCPUs (Intel Xeon).", "melt, quench and vibrations of the glass with PET-MAD, on its energy's gradient, 6 runs (99 atoms): 2,965 to 4,524 s each on 4 vCPUs (AMD EPYC).", "r²SCAN relaxation of the glass in our DFT code, 6 runs (99 atoms): 194 to 947 s each on 16 vCPUs (AMD EPYC, Intel Xeon).", "levels of the glass in our DFT code, once with HSE06 and twice with dielectric-dependent PBE0, 6 runs (99 atoms): 250 to 1,086 s each on 16 vCPUs (AMD EPYC, Intel Xeon)."]}